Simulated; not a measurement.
{"formula": "ScMgSn", "space_group": "Pnma", "property": "magnetic ground state among collinear orders", "method": {"name": "r²SCAN", "program": "dft", "known_error": "On metals with no moment on V to Ni or in an f shell in our tests, it told rightly whether a magnet has a net moment or is an antiferromagnet in 4 of 7, gave moments to 7 of 18 that have no magnetic order, and made weak magnets' moments several times too large. Its competing phases and elements may have used any of our builds. Put on one zero, their energies agreed within 0.13 meV per atom in nine of ten, but about one magnetic run in fifty ended in another state."}, "notes": ["The moments are spins alone, and a site's is that within a sphere whose radius is about 0.4 of its atom's shortest bond.", "The values with spin–orbit coupling rest on a further run, with no atom moved and the spins started along c. All the others leave it out.", "The polarisation is averaged over about 0.1 eV."], "caution": "Some of these results are doubtful; see the notes after them.", "structure": {"cell": {"a": 7.166, "b": 4.339, "c": 8.824}, "sites": [["Sc", "4c", 0.0383, 0.25, 0.1739], ["Mg", "4c", 0.1449, 0.25, 0.5593], ["Sn", "4c", 0.2483, 0.25, 0.87]], "relaxed_in": "r²SCAN", "starting_structure": "a calculated one from the Alexandria database"}, "values": {"magnetic_order": "ferromagnetic", "kind_of_order_is_decided_in_this_method": true, "net_moment_μB_per_formula_unit": 0.44, "magnetisation_T": 0.074, "site_moments_μB": {"Sc": 0.23}, "spin_polarisation_at_fermi_level_percent": 12, "with_spin_orbit": {"sizes_of_spin_moments_μB": {"Sc": 0.24}, "net_spin_moment_μB_per_formula_unit": 0.46}, "without_it_on_the_same_k_points": {"sizes_of_spin_moments_μB": {"Sc": 0.24}, "net_spin_moment_μB_per_formula_unit": 0.46}, "list_of_orders": [{"order": "parallel spins", "energy_meV_per_magnetic_atom": 0}, {"order": "no moments", "energy_meV_per_magnetic_atom": 1.0}]}, "ground_state": {"method": "r²SCAN", "program": "dft", "energy_above_hull_meV_per_atom": 47}, "notes_on_the_results": {"notes": ["By their coarse meshes of k-points, the list's energies can be several meV off.", "The crystal lies 47 meV per atom above another structure of this formula, one from our own calculations in space group I4/mmm.", "DFT often gives a metal weak moments that the real one lacks, so this one's may not be real.", "This is the lowest state found from 11 collinear starts. The list's distances and energies, per Sc, are from rougher runs with fewer k-points, on the structure relaxed from parallel spins. With the two compared states relaxed and with the full k-points, the best other state lies 4.4 meV per Sc higher."]}}